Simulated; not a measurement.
{"formula": "C9H6O4Zn", "space_group": "P2_1/c", "property": "effective masses", "method": {"name": "r²SCAN+rVV10 without spin–orbit coupling or phonons, as the bare bands' conductivity masses, averaged over each edge's carriers at 300 K", "program": "The DFT code and BoltzTraP2 26.3.1"}, "notes": ["A carrier's mass is the harmonic mean over directions.", "The distance to the next band is the least at one k-point, among the states within 0.1 eV of the edge.", "A density-of-states mass gives the effective density of states at 300 K, and can lie under the conductivity mass where a band isn't parabolic.", "Values are capped at 50 mₑ. A heavier mass is only rough, and the interpolation's noise can make it far too light.", "Coordinates of k are in the reciprocal axes of the conventional cell.", "The remaining notes are on the crystal's structure and ground state.", "The gap in r²SCAN+rVV10 is typically 20 to 30% too narrow, by our tests."], "caution": "Some of these results are doubtful; see the notes after them.", "structure": {"cell": {"a": 4.505, "b": 11.424, "c": 15.211, "beta": 93.11}, "sites": [["Zn", "4e", 0.1822, 0.1259, 0.0002], ["H", "4e", -0.1201, 0.5585, 0.0892], ["H", "4e", 0.066, 0.1329, 0.3099], ["H", "4e", 0.0906, 0.7098, 0.764], ["H", "4e", 0.1536, 0.6693, 0.1017], ["H", "4e", 0.2592, 0.0872, 0.5422], ["H", "4e", 0.3399, 0.576, 0.2958], ["C", "4e", 0.048, 0.5967, 0.1348], ["C", "4e", 0.2229, 0.5573, 0.6348], ["C", "4e", 0.2714, 0.6514, 0.7832], ["C", "4e", 0.3147, 0.7526, 0.4314], ["C", "4e", 0.2757, 0.5077, 0.1645], ["C", "4e", 0.3658, 0.5675, 0.7246], ["C", "4e", 0.4113, 0.659, 0.867], ["C", "4e", 0.3638, 0.0799, 0.6078], ["C", "4e", 0.4094, 0.5112, 0.2491], ["O", "4e", 0.0167, 0.1129, 0.8821], ["O", "4e", 0.0663, 0.7036, 0.4147], ["O", "4e", 0.3485, 0.0067, 0.0799], ["O", "4e", 0.4774, 0.7328, 0.5006]], "relaxed_in": "r²SCAN+rVV10", "starting_structure": "a measured one from the Crystallography Open Database"}, "values": {"electron_mass_mₑ": 4.1, "electron_masses_by_direction_mₑ": {"at 25° from [101]": 3.2, "at 32° from [10−1]": 3.9, "along b": 6.2}, "electron_density_of_states_mass_mₑ": 3.4, "effective_density_of_conduction_states_at_300_K_per_cm3": 1.6e+20, "conduction_bottom_at": "Γ", "distance_to_the_next_conduction_band_eV": 0.0, "hole_mass_mₑ": 2.3, "hole_masses_by_direction_mₑ": {"along a": 0.82, "along b": 12, "normal to the ab plane": "over 50"}, "hole_density_of_states_mass_mₑ": 4.7, "effective_density_of_valence_states_at_300_K_per_cm3": 2.6e+20, "valence_top_at": "zone-boundary point k = (0.5, 0, 0)", "distance_to_the_next_valence_band_eV": 0.0}, "ground_state": {"method": "r²SCAN+rVV10", "program": "dft", "energy_above_hull_meV_per_atom": 159, "magnetic_order": "none"}, "notes_on_the_results": {"notes": ["Holes, whose edge lies at the zone-boundary point k = (0.5, 0, 0): 0.82 mₑ along a, 11.8 along b and 85 normal to the ab plane, with a harmonic mean of 2.29. Their density-of-states mass, with all bands and valleys, is 4.72 mₑ. At the edge's own wavevector, the next band lies 0.02 eV lower. Among the states within 0.1 eV of the edge, that vertical distance falls to zero.", "A check of the slopes at some points suggests that the interpolation makes the electrons about 9% too heavy.", "The remaining notes are on the crystal's structure and ground state.", "Its volume ends 7% smaller than in the measured structure from which it began."], "on_the_method": {"known_error": "We have no test on bands as narrow as its electrons', whose masses depend strongly on the functional, and whose real carriers often hop as small polarons, while in our tests the holes' masses of nine semiconductors were 13% off HSE06's."}}, "run_times": {"this_property": ["r²SCAN+rVV10 single point with band energies, 5 runs (80 atoms, 12 k-points): from 24 s (bands at 30 k-points) to 2.6 min (bands at 320 k-points) on 16 vCPUs (AMD EPYC), summing to 8.5 min.", "BoltzTraP2, band interpolation and Boltzmann transport (80 atoms, 8 bands, 439 irreducible k-points): 4 s on 4 vCPUs (AMD EPYC).", "Together these used 2.3 vCPU-hours."]}}